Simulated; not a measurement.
{"formula": "TbOs2Si2", "space_group": "I4/mmm", "property": "plasma frequency and Fermi velocity", "method": {"name": "r²SCAN", "program": "Our DFT code and BoltzTraP2 26.3.1", "known_error": "In our tests on 28 metals, its plasma frequencies missed the measured ones by 13% in the median and were mostly too high, most of all in the magnets Fe and FeSn, at 1.7 and 2.6 times the measured."}, "notes": ["BoltzTraP2 interpolated the bands from 264 irreducible k-points. The sums over the Fermi surface are at 300 K, without spin–orbit coupling. The plasma frequency is Drude's, unscreened. All electrons are taken to have one mean free path λ, which isn't calculated. Correlations that make electrons heavier are left out.", "The remaining notes are on the crystal's structure and ground state.", "Tb is calculated as trivalent, with its 4f electrons held in the core, so their moment and levels are left out. Its PAW file is pslibrary's, regenerated with an added f projector that was set by agreement with VASP.", "The ground state's values with spin–orbit coupling are our DFT code's without it, plus the changes that VASP finds in r²SCAN, since our DFT code can't add it with our PAW files that hold 4f electrons in the core."], "values": {"plasma_frequency_eV": 4.84, "rms_fermi_velocity_1e5_m_per_s": 5.46, "resistivity_times_mean_free_path_1e-16_ohm_m2": 12.1, "lowest_plasma_frequency_eV": 4.34, "highest_plasma_frequency_eV": 5.7, "resistivity_times_mean_free_path_along_best_axis_1e-16_ohm_m2": 9.06, "resistivity_times_mean_free_path_along_worst_axis_1e-16_ohm_m2": 14.5}, "structure": {"cell": {"a": 4.166, "c": 9.625}, "sites": [["Tb", "2a", 0, 0, 0], ["Os", "4d", 0, 0.5, 0.25], ["Si", "4e", 0, 0, 0.3701]], "relaxed_in": "r²SCAN", "starting_structure": "a measured one from the Crystallography Open Database"}, "ground_state": {"method": "r²SCAN", "program": "our DFT code", "energy_above_hull_meV_per_atom": 0, "magnetic_order_without_4f_moments": "none"}, "notes_on_the_results": {"notes": ["The plasma frequency is 4.34 eV in the ab plane and 5.70 along c, with a root mean square of 4.84. On their own k-mesh, these sums have 0.50 states per eV and atom at the Fermi level.", "The resistivity times λ is 14.5 × 10⁻¹⁶ Ω m² in the ab plane and 9.06 along c, with a harmonic mean of 12.1."]}, "run_times": {"this_property": ["Our DFT code, r²SCAN single point with band energies, 3 runs (5 atoms, 512 k-points): from 8 s (bands at 89 k-points) to 12 s (bands at 264 k-points) on 4 vCPUs (AMD EPYC), summing to 30 s.", "BoltzTraP2, band interpolation and Boltzmann transport, 2 runs (5 atoms, 5 bands): 7 s (89 irreducible k-points) and 9 s (264 irreducible k-points) on 4 vCPUs (AMD EPYC).", "Together these used 3.1 vCPU-minutes."]}}